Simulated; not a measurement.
{"material": "amorphous Si₀.₆Ho₀.₄O₁.₈ on Si", "family": "amorphous insulators on silicon, germanium and other cubic channels", "design": {"channel": "Si", "host": "Si", "guest": "Ho", "share": 0.4, "nitrogen": 0}, "what": "one cell of amorphous Si₀.₆Ho₀.₄O₁.₈", "formula": "Ho16O72Si24", "method": "Quenched from the melt with the learned potential PET-MAD, which also gave the vibrations, and relaxed with its cell in r²SCAN (our DFT code). The gap with vibrations is from one snapshot, so its difference from the gap at rest is noisy. A gap is at Γ. It passes over one filled level for every 20 anions, and up to as many empty ones that are spread over fewer than ten atoms. The optical permittivity is from r²SCAN in VASP.", "check_against_measurements": {"summary": "This method failed its check, against internal photoemission from one group on 12 channels and photoemission from seven groups on silicon. Between channels, a change in the insulator's conduction edge over the channel's valence edge was 0.68 eV off (root mean square), where 0.5 was allowed and predicting no change gives 0.70. A change of insulator was 0.69 eV off for electrons, against 0.64, and 0.87 for holes, against 0.92. Without silica, both were about twice as far off as predicting no change. Against internal photoemission, the conduction edges of insulators other than silica lay 0.5 eV too low on silicon, on average, and 0.5 eV too high on germanium. Barriers for holes were 0.7 eV too high on average, and Al₂O₃'s and HfO₂'s on silicon 0.9 to 2.3 eV too high. Nine of the alloy channels weren't compared, SiGe among them. The channel's gap, which the barrier for electrons subtracts, is unchecked, as are the density, the permittivity and the bonds.", "properties": {}}, "known_limit": "Where our DFT code holds a lanthanide's 4f shell in the core, it uses pslibrary's PAW files with an added f projector. That projector was set by agreement with VASP, so a repeat in VASP isn't wholly independent.", "caveats": ["The learned potential treated Ho as Y. DFT has Ho with its 4f shell in the core, so the edges leave out any 4f levels.", "By our own rule, a cell is partly crystallised if its cations' strongest Bragg peak is over half a perfect crystal's. Glassy ones have 0.15 to 0.4 of it, and some lie between.", "The hybrid's gaps of these glasses can miss those of real films by about 2 eV either way. Silica's is 9.9 eV against a measured 8.9 (Afanas'ev and Stesmans, 2000)."], "quench_ps": 13.8, "partly_crystallised": false, "density_g_cm3": 4.794, "optical_permittivity_zz": 2.776, "gap_ev": {"r2scan": 4.896, "hse06": 6.012, "dielectric_dependent_pbe0": 7.829, "dielectric_dependent_pbe0_with_vibrations": 7.71}, "cations": {"Ho": {"anions_around": 7.0, "median_bond_angstrom": 2.325}, "Si": {"anions_around": 4.0, "median_bond_angstrom": 1.626}}, "largest_force_left_ev_angstrom": 0.042, "structure_from_learned_potential": {"lattice_angstrom": [[11.65, 0.0, 0.0], [0.0, 11.65, 0.0], [0.0, 0.0, 11.65]], "sites_fractional": [["O", 0.2636, 0.1447, 0.2004], ["O", 0.1925, 0.7288, 0.006], ["O", 0.353, 0.954, 0.3009], ["O", 0.8999, 0.5322, 0.4381], ["Si", 0.5001, 0.855, 0.8259], ["Si", 0.8556, 0.2713, 0.442], ["Ho", 0.7085, 0.4632, 0.874], ["Si", 0.4959, 0.6254, 0.4872], ["O", 0.2318, 0.2769, 0.8395], ["O", 0.0129, 0.6992, 0.5193], ["O", 0.3738, 0.8427, 0.7799], ["Si", 0.402, 0.3136, 0.6075], ["O", 0.3283, 0.3515, 0.266], ["O", 0.7673, 0.8563, 0.9875], ["O", 0.9561, 0.9708, 0.5168], ["Si", 0.1239, 0.7836, 0.4998], ["Ho", 0.7435, 0.4719, 0.5658], ["O", 0.1322, 0.5475, 0.8136], ["O", 0.1491, 0.4914, 0.424], ["Ho", 0.2742, 0.4588, 0.905], ["O", 0.3787, 0.5663, 0.4333], ["Ho", 0.8742, 0.2563, 0.7421], ["O", 0.0803, 0.9132, 0.0907], ["Si", 0.173, 0.2327, 0.7142], ["O", 0.297, 0.921, 0.0216], ["O", 0.2721, 0.2677, 0.6237], ["Si", 0.1885, 0.6374, 0.1157], ["O", 0.6744, 0.5373, 0.0451], ["O", 0.3842, 0.5851, 0.823], ["O", 0.5244, 0.7455, 0.4236], ["O", 0.8246, 0.1372, 0.4572], ["O", 0.7167, 0.9994, 0.2283], ["O", 0.9474, 0.9587, 0.2742], ["Ho", 0.6916, 0.7339, 0.7132], ["O", 0.2173, 0.5823, 0.6122], ["O", 0.1319, 0.8743, 0.859], ["O", 0.3084, 0.647, 0.1797], ["O", 0.4175, 0.4392, 0.6647], ["O", 0.896, 0.4729, 0.7654], ["Si", 0.2462, 0.2849, 0.178], ["Si", 0.8512, 0.7756, 0.9094], ["Si", 0.6793, 0.3509, 0.2914], ["O", 0.559, 0.7382, 0.8747], ["Si", 0.8354, 0.1848, 0.9867], ["O", 0.6998, 0.2325, 0.2229], ["O", 0.8497, 0.754, 0.364], ["O", 0.6613, 0.1598, 0.8026], ["O", 0.4949, 0.233, 0.6702], ["Si", 0.2447, 0.5773, 0.475], ["O", 0.7251, 0.3321, 0.4233], ["Si", 0.5928, 0.2704, 0.7631], ["Ho", 0.6292, 0.7345, 0.0512], ["Si", 0.7786, 0.5448, 0.1386], ["O", 0.0863, 0.1005, 0.3637], ["O", 0.1458, 0.8311, 0.6282], ["O", 0.1636, 0.5171, 0.045], ["O", 0.7952, 0.6659, 0.5742], ["Si", 0.4028, 0.0078, 0.0012], ["Ho", 0.0199, 0.4546, 0.2803], ["O", 0.6127, 0.5546, 0.7327], ["Si", 0.8853, 0.6684, 0.4658], ["Si", 0.7433, 0.1147, 0.1644], ["O", 0.8932, 0.1094, 0.8861], ["Ho", 0.0606, 0.0998, 0.1761], ["O", 0.5504, 0.7964, 0.2013], ["O", 0.9056, 0.5003, 0.1017], ["O", 0.4516, 0.1655, 0.317], ["Si", 0.4366, 0.3024, 0.3386], ["O", 0.7273, 0.9354, 0.5058], ["O", 0.7858, 0.6573, 0.8691], ["O", 0.1327, 0.14, 0.0009], ["Si", 0.3807, 0.072, 0.2415], ["Ho", 0.2389, 0.7226, 0.7621], ["O", 0.8626, 0.8492, 0.7894], ["O", 0.9308, 0.3049, 0.335], ["Ho", 0.95, 0.792, 0.1799], ["O", 0.5503, 0.358, 0.8616], ["O", 0.1301, 0.1045, 0.717], ["O", 0.4231, 0.322, 0.473], ["Si", 0.2461, 0.1952, 0.9552], ["Ho", 0.68, 0.8511, 0.3419], ["Si", 0.0217, 0.9847, 0.39], ["Ho", 0.7279, 0.0024, 0.8467], ["Ho", 0.9859, 0.5466, 0.9305], ["Ho", 0.0452, 0.4869, 0.6321], ["O", 0.2904, 0.3024, 0.0426], ["O", 0.0645, 0.3171, 0.704], ["O", 0.2301, 0.7143, 0.4388], ["O", 0.7831, 0.6833, 0.1623], ["Ho", 0.3862, 0.7737, 0.2902], ["O", 0.4521, 0.0536, 0.122], ["O", 0.7107, 0.1204, 0.024], ["Si", 0.8245, 0.0248, 0.5399], ["O", 0.1137, 0.3106, 0.1927], ["O", 0.7017, 0.3423, 0.7022], ["O", 0.6031, 0.8989, 0.7399], ["O", 0.8923, 0.3306, 0.5626], ["Ho", 0.0269, 0.9564, 0.7227], ["O", 0.0775, 0.6538, 0.2011], ["O", 0.5105, 0.9474, 0.935], ["O", 0.5972, 0.5356, 0.4836], ["O", 0.1078, 0.8752, 0.3995], ["Si", 0.472, 0.5556, 0.7188], ["O", 0.4632, 0.6595, 0.6227], ["O", 0.9603, 0.7305, 0.9801], ["Si", 0.1688, 0.8684, 0.9936], ["O", 0.8424, 0.0622, 0.6741], ["O", 0.8816, 0.1561, 0.1205], ["O", 0.7441, 0.464, 0.2467], ["O", 0.8287, 0.3134, 0.9362], ["O", 0.3551, 0.1148, 0.9263], ["O", 0.5442, 0.3739, 0.2911]]}, "structure_after_r2scan": {"lattice_angstrom": [[11.493, -0.371, 0.083], [-0.371, 11.85, 0.045], [0.083, 0.045, 11.369]], "sites_fractional": [["O", 0.2692, 0.1398, 0.1931], ["O", 0.1937, 0.7333, 0.9954], ["O", 0.3594, 0.956, 0.3048], ["O", 0.8947, 0.5271, 0.4776], ["Si", 0.4991, 0.844, 0.835], ["Si", 0.8716, 0.2805, 0.4415], ["Ho", 0.6876, 0.4244, 0.8827], ["Si", 0.509, 0.6242, 0.4919], ["O", 0.251, 0.2613, 0.8212], ["O", 0.0161, 0.6949, 0.536], ["O", 0.3727, 0.8366, 0.7841], ["Si", 0.3865, 0.314, 0.6003], ["O", 0.3348, 0.3512, 0.2517], ["O", 0.7552, 0.8569, 0.9864], ["O", 0.9539, 0.9753, 0.5202], ["Si", 0.1242, 0.7873, 0.4991], ["Ho", 0.7414, 0.4608, 0.5868], ["O", 0.101, 0.5734, 0.8143], ["O", 0.1498, 0.5034, 0.4158], ["Ho", 0.2252, 0.4526, 0.8822], ["O", 0.3829, 0.5818, 0.4326], ["Ho", 0.891, 0.2521, 0.7425], ["O", 0.0862, 0.9095, 0.0981], ["Si", 0.162, 0.249, 0.7092], ["O", 0.303, 0.9251, 0.0279], ["O", 0.2517, 0.2617, 0.5995], ["Si", 0.2065, 0.6443, 0.1086], ["O", 0.686, 0.5262, 0.0442], ["O", 0.3575, 0.5763, 0.8276], ["O", 0.5483, 0.7434, 0.4306], ["O", 0.8419, 0.1454, 0.4497], ["O", 0.7021, 0.0169, 0.2427], ["O", 0.9181, 0.9388, 0.2773], ["Ho", 0.6685, 0.7114, 0.7209], ["O", 0.2164, 0.5905, 0.6131], ["O", 0.1361, 0.8876, 0.8577], ["O", 0.3277, 0.6733, 0.1709], ["O", 0.3912, 0.4309, 0.6742], ["O", 0.8675, 0.475, 0.7525], ["Si", 0.2556, 0.2758, 0.1635], ["Si", 0.8513, 0.7915, 0.9116], ["Si", 0.6904, 0.3572, 0.3004], ["O", 0.5417, 0.7255, 0.8877], ["Si", 0.8367, 0.1873, 0.9905], ["O", 0.71, 0.2474, 0.2225], ["O", 0.8595, 0.7357, 0.3702], ["O", 0.6112, 0.1159, 0.7898], ["O", 0.4783, 0.2332, 0.6545], ["Si", 0.2466, 0.5897, 0.473], ["O", 0.7365, 0.3319, 0.4338], ["Si", 0.5771, 0.2377, 0.7572], ["Ho", 0.629, 0.7211, 0.056], ["Si", 0.7879, 0.5459, 0.1418], ["O", 0.0829, 0.0829, 0.3447], ["O", 0.1501, 0.847, 0.6237], ["O", 0.1835, 0.5162, 0.055], ["O", 0.7874, 0.6693, 0.5887], ["Si", 0.4163, 0.0093, 0.0017], ["Ho", 0.0538, 0.4522, 0.2448], ["O", 0.5924, 0.5305, 0.7586], ["Si", 0.8827, 0.6627, 0.484], ["Si", 0.7378, 0.1253, 0.1713], ["O", 0.8883, 0.1131, 0.888], ["Ho", 0.0615, 0.0907, 0.1588], ["O", 0.5683, 0.8005, 0.2046], ["O", 0.9158, 0.5088, 0.0985], ["O", 0.4488, 0.1738, 0.3227], ["Si", 0.438, 0.3088, 0.3339], ["O", 0.7267, 0.945, 0.4974], ["O", 0.7884, 0.6714, 0.8636], ["O", 0.1467, 0.1258, 0.9843], ["Si", 0.3853, 0.0746, 0.2431], ["Ho", 0.2238, 0.7289, 0.7682], ["O", 0.8775, 0.8713, 0.7962], ["O", 0.9437, 0.3272, 0.3311], ["Ho", 0.9654, 0.7761, 0.1906], ["O", 0.5416, 0.3151, 0.8672], ["O", 0.0699, 0.144, 0.7076], ["O", 0.4146, 0.3428, 0.4663], ["Si", 0.2659, 0.1868, 0.9411], ["Ho", 0.7082, 0.8554, 0.3355], ["Si", 0.0081, 0.9726, 0.3833], ["Ho", 0.724, 0.9997, 0.843], ["Ho", 0.9434, 0.566, 0.9107], ["Ho", 0.0345, 0.4985, 0.6172], ["O", 0.3008, 0.2974, 0.0266], ["O", 0.0877, 0.3588, 0.7366], ["O", 0.2335, 0.7256, 0.4381], ["O", 0.7892, 0.6822, 0.161], ["Ho", 0.4062, 0.7836, 0.2988], ["O", 0.4642, 0.0621, 0.1233], ["O", 0.7054, 0.1293, 0.0274], ["Si", 0.8243, 0.0356, 0.5373], ["O", 0.1203, 0.2947, 0.1742], ["O", 0.7007, 0.3094, 0.7092], ["O", 0.6084, 0.8772, 0.7444], ["O", 0.9177, 0.3281, 0.5674], ["Ho", 0.0303, 0.9637, 0.7199], ["O", 0.0958, 0.6516, 0.2014], ["O", 0.5181, 0.9396, 0.9405], ["O", 0.5993, 0.5289, 0.4975], ["O", 0.0867, 0.8619, 0.3893], ["Si", 0.4539, 0.5446, 0.7298], ["O", 0.4748, 0.6507, 0.6339], ["O", 0.9559, 0.7434, 0.9855], ["Si", 0.1736, 0.8719, 0.9939], ["O", 0.8311, 0.0739, 0.6737], ["O", 0.8838, 0.1568, 0.1246], ["O", 0.758, 0.4737, 0.2599], ["O", 0.8377, 0.3136, 0.9364], ["O", 0.374, 0.1097, 0.9181], ["O", 0.5551, 0.3784, 0.2918]]}, "run_times": ["r²SCAN and HSE06 on the channel's crystal in our DFT code (8 atoms): 26 s on 16 vCPUs (Intel Xeon).", "melt, quench and vibrations of the glass with PET-MAD, 6 runs (112 atoms): 2,403 to 2,603 s each on 4 vCPUs (AMD EPYC).", "r²SCAN relaxation of the glass in our DFT code, 6 runs (112 atoms): 119 to 552 s each on 16 vCPUs (AMD EPYC, Intel Xeon).", "levels of the glass in our DFT code, once with HSE06 and twice with dielectric-dependent PBE0, 6 runs (112 atoms): 223 to 451 s each on 16 vCPUs (AMD EPYC, Intel Xeon).", "melt and quench of the insulator on the channel with PET-MAD, 10 runs (230 atoms): 1,124 to 1,231 s each on 16 vCPUs (AMD EPYC).", "r²SCAN relaxation of the stack in our DFT code, 10 runs (230 atoms): 161 to 408 s each on 16 vCPUs (AMD EPYC, Intel Xeon)."]}